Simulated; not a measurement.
{"formula": "Cu2HgSnTeS3", "space_group": "Cm", "property": "Seebeck coefficient against doping and temperature", "of": {"carriers": "holes"}, "method": {"name": "Boltzmann equation at a constant relaxation time, on r²SCAN's bands with spin–orbit coupling", "program": "The DFT code and BoltzTraP2 26.3.1", "known_error": "In our tests on six undoped semimetals at 300 K, it had the wrong sign in four, and missed the measured coefficients by 9 to 177 μV/K. In later tests with the DFT code on ScAs and WSi₂, whose bands overlap by over 1 eV, it had the right signs, and missed their small coefficients by up to 7 μV/K. In our tests on 18 doped crystals with gaps under 1 eV in r²SCAN, it missed 76 measured coefficients by 24 μV/K in the median, and nine in ten by under 100."}, "notes": ["BoltzTraP2 interpolated the bands from 467 k-points that symmetry leaves distinct, and misses further points near the edges by about 3 meV.", "The undoped values hang on the gap, and the coefficient above all on the assumption that electrons and holes have the same relaxation time.", "Each mass is that of one parabolic band with as many holes and the same conductivity or Seebeck coefficient. Those are of the holes alone, and count the undoped crystal's own among them.", "The values without an axis are for grains of all orientations side by side. In so low a symmetry the axes are the conductivity's principal ones, which are found anew at each doping and temperature.", "While one sign of carrier conducts, the coefficient depends on how the relaxation time changes with energy, and not on its length. The second set of values has scattering in proportion to the density of states, which in doped crystals missed measurements by more, nearly always falling short, and sometimes had the wrong sign.", "Doping only moves the Fermi level in the static crystal's bands, which is crude at 10²¹ per cm³. Phonon drag and polarons are left out, and whether the crystal can be so doped or so heated isn't calculated.", "The remaining notes are on the crystal's structure and ground state.", "r²SCAN puts Cu's and Ag's filled d levels too high, so such a compound's gap is typically 0.6 to 1.1 eV too narrow, and can close."], "caution": "Some of these results are doubtful; see the notes after them.", "values": {"net_doping_per_cm3": [1e+18, 1e+19, 1e+20, 1e+21], "seebeck_coefficient_microvolt_per_K": {"300 K": [-37, 132, 153, 71], "600 K": [-61, -9, 210, 123], "900 K": [-64, -46, 130, 157]}, "seebeck_coefficient_with_scattering_by_density_of_states_microvolt_per_K": {"300 K": [-81, -133, -46, 29], "600 K": [-42, -57, -124, 16], "900 K": [-39, -43, -80, -51]}, "seebeck_coefficient_by_axis_microvolt_per_K": {"best conducting": {"300 K": [21, 181, 147, 68], "600 K": [-4, 62, 223, 118], "900 K": [-15, 9, 179, 150]}, "second": {"300 K": [-64, 102, 155, 68], "600 K": [-81, -39, 194, 116], "900 K": [-89, -75, 91, 148]}, "third": {"300 K": [-108, 10, 184, 87], "600 K": [-120, -92, 193, 151], "900 K": [-105, -95, 65, 189]}}, "conductivity_over_relaxation_time_1e18_per_ohm_m_s": {"300 K": [0.62, 0.65, 3.5, 27], "600 K": [2.1, 1.9, 3.4, 26], "900 K": [4.6, 4.4, 4.5, 24]}, "conductivity_over_relaxation_time_by_axis_1e18_per_ohm_m_s": {"best conducting": {"300 K": [0.82, 1.1, 6.5, 46], "600 K": [2.5, 2.5, 5.9, 43], "900 K": [5.5, 5.4, 6.8, 39]}, "second": {"300 K": [0.63, 0.57, 2.9, 22], "600 K": [2.2, 1.9, 2.9, 21], "900 K": [4.6, 4.4, 4.0, 19]}, "third": {"300 K": [0.42, 0.29, 1.0, 13], "600 K": [1.6, 1.4, 1.5, 13], "900 K": [3.7, 3.5, 2.8, 13]}}, "undoped_seebeck_coefficient_microvolt_per_K": {"300 K": -55, "600 K": -65, "900 K": -66}, "undoped_seebeck_coefficient_with_scattering_by_density_of_states_microvolt_per_K": {"300 K": -72, "600 K": -40, "900 K": -39}, "undoped_seebeck_coefficient_by_axis_microvolt_per_K": {"best conducting": {"300 K": -5, "600 K": -11, "900 K": -17}, "second": {"300 K": -77, "600 K": -85, "900 K": -90}, "third": {"300 K": -112, "600 K": -122, "900 K": -106}}, "undoped_conductivity_over_relaxation_time_1e18_per_ohm_m_s": {"300 K": 0.67, "600 K": 2.1, "900 K": 4.6}, "undoped_conductivity_over_relaxation_time_by_axis_1e18_per_ohm_m_s": {"best conducting": {"300 K": 0.84, "600 K": 2.5, "900 K": 5.5}, "second": {"300 K": 0.69, "600 K": 2.2, "900 K": 4.7}, "third": {"300 K": 0.47, "600 K": 1.7, "900 K": 3.7}}, "undoped_carriers_of_each_sign_per_cm3": {"300 K": 2.3e+18, "600 K": 1.1e+19, "900 K": 3.3e+19}, "fermi_level_below_the_valence_band_top_eV": {"300 K": [-0.05, -0.01, 0.06, 0.21], "600 K": [-0.11, -0.09, 0.01, 0.19], "900 K": [-0.16, -0.14, -0.06, 0.16]}, "conductivity_mass_in_electron_masses": {"300 K": [0.69, 0.71, 0.82, 1.0], "600 K": [0.9, 0.9, 0.94, 1.1], "900 K": [1.0, 1.0, 1.1, 1.2]}, "seebeck_mass_in_electron_masses": {"300 K": [1.1, 1.1, 1.4, 2.4], "600 K": [1.7, 1.7, 1.8, 2.3], "900 K": [2.0, 2.0, 2.1, 2.2]}, "highest_power_factor_over_relaxation_time_1e10_W_per_m_K2_s": {"300 K": 14, "600 K": 39, "900 K": 59}, "doping_at_that_power_factor_per_cm3": {"300 K": 9e+20, "600 K": 1e+21, "900 K": 1e+21}, "seebeck_coefficient_at_that_power_factor_microvolt_per_K": {"300 K": 74, "600 K": 123, "900 K": 157}, "with_a_coefficient_of_at_least_100_microvolt_per_K": {"highest_power_factor_over_relaxation_time_1e10_W_per_m_K2_s": {"300 K": 12}, "doping_at_that_power_factor_per_cm3": {"300 K": 4e+20}, "seebeck_coefficient_at_that_power_factor_microvolt_per_K": {"300 K": 101}}, "gap_of_these_bands_eV": 0.01}, "structure": {"cell": {"a": 8.133, "b": 8.127, "c": 6.918, "beta": 125.11}, "sites": [["Cu", "4b", 0, 0.2234, 0], ["Hg", "2a", 0.4889, 0, 0.4655], ["Sn", "2a", 0.9668, 0, 0.4674], ["Te", "2a", 0.3774, 0, 0.7744], ["S", "2a", 0.8794, 0, 0.7538], ["S", "4b", 0.3453, 0.2612, 0.1969]], "relaxed_in": "r²SCAN", "starting_structure": "a calculated one from the Open Quantum Materials Database"}, "ground_state": {"method": "r²SCAN", "program": "dft", "energy_above_hull_meV_per_atom": 70, "magnetic_order": "none"}, "notes_on_the_results": {"notes": ["The undoped crystal's own electrons and holes change the coefficient by 10 μV/K or more up to 10¹⁹ per cm³ at 300 K, up to 10²⁰ at 600 K and up to 10²⁰ at 900 K, and the second set's often at heavier doping and lower temperature too. Those values, of which some even have their sign reversed, hang on the gap, and on giving electrons and holes the same relaxation time. r²SCAN usually makes a gap too narrow. HSE06 gives these bands a gap of 0.51 eV.", "The bands have next to no gap or overlap, against a gap or overlap of under 0.05 eV without spin–orbit coupling. A narrow gap or an overlap can change much with the method, and these results with it.", "Within 0.3 eV of their top, the valence bands have maxima at a point near k = (0.06, 0, −0.04) (2 valleys, in one spin–orbit branch) and at Γ (one valley, 0.19 eV lower). Here k is in the reciprocal axes of the conventional cell. Valleys with a barrier of under 15 meV between them count as one. Where the coupling parts the spins, a valley that is named for a point may lie beside it.", "If the real crystal has a gap, even HSE06 may leave it too narrow or closed, since the structure was relaxed without one, which can move the bonds that set it.", "The highest power factor is sought among the dopings of 10¹⁷ to 10²¹ per cm³ that give the coefficient the carriers' own sign, and leave the Fermi level within 0.5 eV of the gap. At 600 and 900 K it is still rising at one of those limits. At 300 K its coefficient is under 100 μV/K in size, so the carriers' own conduction of heat would leave a poor thermoelectric."]}, "run_times": {"this_property": ["r²SCAN+SOC single point with band energies, 4 runs (8 atoms, 294 k-points): from 36 s (bands at 42 k-points) to 78 s (bands at 198 k-points) on 16 vCPUs (AMD EPYC), summing to 3.8 min.", "BoltzTraP2, band interpolation and Boltzmann transport (8 atoms, 10 bands, 467 irreducible k-points): 24 s on 4 vCPUs (AMD EPYC).", "BoltzTraP2, band interpolation and search for valleys (8 atoms, 10 bands, 467 irreducible k-points): 23 s on 4 vCPUs (AMD EPYC).", "Together these used 64 vCPU-minutes."]}}